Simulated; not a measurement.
{"material": "I4/mcm Mo₅Si₃(100) on Fm-3m Th(100)", "family": "joints between two conductors", "design": {"substrate": "Th", "film": "Mo5Si3", "fit": 1}, "method": "One abrupt interface between two stoichiometric slabs in vacuum, at 0 K, with the film strained to the substrate. Indices are on the axes of each space group's standard setting. Each crystal was relaxed beforehand in r²SCAN+rVV10 in VASP. The learned potential PET-MAD ranked its faces and endings, and with D3 chose the arrangement, and but for magnetic metals and some other magnets set the film's thinning and inner displacements and each slab's far face, which DFT holds as they are. r²SCAN+rVV10 in our DFT code (PAW, 480 eV, dipole correction) relaxed up to 6 Å on each side of the interface, and the same atoms of each slab alone, for up to three pairs of endings. The values are those of the pair with the highest work of separation less the cost of its two cuts, which is the potential's less what the bare slabs gain in DFT.", "check_against_measurements": {"summary": "The works were compared with published values for 30 pairs. The 6 pairs of solid elements, whose values rest on estimated surface energies, were 0.27 J/m² off (root mean square), but the 24 of a metal on a carbide, nitride or boride, mostly measured as liquid drops and then raised by 28% (the median by which the solid metals' calculated surface energies exceed their liquids' measured surface tensions), were 1.3 J/m² too high on average, and their differences hardly beat predicting none (1.15 against 1.26 J/m²). The work functions of 41 faces, nearly all of elements, were 0.31 eV off, and 0.11 eV too low on average. Works between other compounds, and the distance, are unchecked. About a fifth of the library was added after this comparison: most of its magnets, ordered alloys and semimetals, every crystal of over 24 atoms, and those with Pr, Nd or a noble gas.", "properties": {"work of separation": {"bar": "missed, with an error in a change of 1.18 J/m², against a bar of 0.45 and 1.44 for predicting no change", "least_change_taken_as_resolved": "1.45 J/m²"}, "contact potential": {"bar": "missed, with an error in a change of 0.41 eV, against a bar of 0.30 and 0.82 for predicting no change", "least_change_taken_as_resolved": "0.45 eV"}}}, "warnings": ["Nothing tests how far the two crystals would react in time, or whether this interface could be grown. Other faces, endings or oxygen contents can give very different values."], "substrate": {"formula": "Th", "space_group": "Fm-3m", "lattice_lengths_A": [5.022, 5.022, 5.022], "face": "(100)", "cells_in_the_ending": 1, "outer_planes_before_relaxing": "Th, Th at 2.5 Å", "bare_work_function_eV": 3.57}, "film": {"formula": "Mo5Si3", "space_group": "I4/mcm", "lattice_lengths_A": [9.634, 9.634, 4.892], "face": "(100)", "cells_in_the_ending": 1, "outer_planes_before_relaxing": "Mo₂, Mo₂Si₂ at 0.7 Å, Mo₂ at 1.5 Å, Si₂ at 2.4 Å", "on_the_relaxed_bare_face": "each element's outermost atom lies at a depth of 0.0 Å for Mo and 0.1 Å for Si", "note": "The lattice lengths are the unstrained crystal's, and the bare levels the strained film's.", "bare_work_function_eV": 4.34}, "fit": "1 cell of Mo₅Si₃(100) on 4 of Th(100), with [001] along [001], in 50.4 Å² and 68 atoms; the film is strained by +4.3% and +2.7% in the plane and −1.9% along its normal", "values": {"work_of_separation_J_per_m2": 3.52, "shortest_distance_across_A": 2.78, "contact_potential_eV": 0.78}, "standard_errors": {}, "definitions": {"work_of_separation_J_per_m2": "The energy to part the interface into two relaxed slabs, with the film still strained.", "shortest_distance_across_A": "The shortest distance between an atom of the substrate and one of the film.", "contact_potential_eV": "The film's work function less the substrate's, on the bare faces that join."}, "search": ["the learned potential PET-MAD, with D3's dispersion, relaxed 30 placings of 3 pairs of endings, and has a work of separation of 3.62 J/m² for this one", "Mo₅Si₃ ends, before relaxing and in one cell of its face, in Mo₂, Mo₂Si₂ at 0.7 Å, Mo₂ at 1.5 Å, Si₂ at 2.4 Å"], "other_endings": ["in the same DFT with Mo₅Si₃ ending in Si₂, Mo₂ at 0.5 Å, Mo₂ at 1.0 Å, Si₂ at 1.6 Å, which ranks 0.22 J/m² behind: contact potential +0.99 eV and work of separation 3.27 J/m², with a bare work function of 4.55 eV for Mo₅Si₃ and Si–Th nearest across (its joined cell's furthest atom, of Si, moved 0.60 Å)", "in the same DFT with Mo₅Si₃ ending in Mo₂, Si₂ at 1.0 Å, Mo₂ at 1.9 Å, Mo₂Si₂ at 2.7 Å, which ranks 0.23 J/m² behind: contact potential +0.56 eV and work of separation 3.05 J/m², with a bare work function of 4.13 eV for Mo₅Si₃ and Si–Th nearest across (its joined cell's furthest atom, of Th, moved 0.57 Å)"], "bonding": "shortest distance across 2.78 Å (Mo–Th, the film's atom first); contacts within 1.17 times their covalent radii and 0.7 Å of both atoms' shortest: Mo–Th 23.8 per nm² at 2.78–3.32 Å, Si–Th 7.9 per nm² at 3.08–3.09 Å", "structure": {"cell_A": [[3.551, 3.551, 0.0], [-7.102, 7.102, 0.0], [0.0, 0.0, 38.4]], "symbols": "Th Th Th Th Th Th Th Th Th Th Th Th Th Th Th Th Th Th Th Th Si Si Mo Mo Mo Mo Si Si Mo Mo Mo Mo Si Si Mo Mo Si Si Mo Mo Mo Mo Si Si Mo Mo Mo Mo Si Si Mo Mo Si Si Mo Mo Mo Mo Si Si Mo Mo Mo Mo Si Si Mo Mo", "substrate_atoms": 20, "positions_from_the_learned_potential_A": [[-3.55, 3.56, 6.84], [-1.77, 5.33, 9.16], [-3.55, 3.55, 11.51], [-1.75, 5.31, 14.07], [-3.68, 3.7, 16.66], [-3.55, 7.11, 6.84], [-5.33, 5.33, 9.16], [-3.55, 7.1, 11.51], [-5.3, 5.3, 13.82], [-3.68, 7.26, 16.23], [0.0, 0.01, 6.84], [1.78, 1.78, 9.16], [0.0, 0.0, 11.51], [1.75, 1.8, 13.82], [-6.94, 6.97, 16.23], [0.0, 3.56, 6.84], [-1.77, 1.78, 9.16], [0.0, 3.55, 11.51], [1.76, 5.34, 14.06], [0.16, 3.41, 16.66], [0.27, 3.29, 31.55], [-3.78, 3.8, 31.56], [-5.04, 8.6, 30.86], [-5.58, 5.58, 30.86], [-2.12, 2.15, 30.49], [-1.38, 4.96, 30.49], [-0.28, 0.3, 30.17], [-3.23, 6.79, 30.16], [-4.27, 4.28, 29.15], [0.75, 2.82, 29.14], [-3.54, 8.88, 28.48], [-5.31, 7.1, 28.48], [0.02, 5.33, 28.42], [-1.76, 3.55, 28.42], [-1.01, 1.03, 27.77], [-2.5, 6.07, 27.77], [-5.02, 5.03, 26.86], [1.5, 2.06, 26.86], [-3.2, 3.22, 26.34], [-0.31, 3.88, 26.34], [-3.86, 7.43, 25.88], [-6.74, 6.77, 25.88], [-2.05, 5.65, 25.33], [2.08, 5.0, 25.33], [1.09, 2.48, 24.46], [-4.6, 4.62, 24.46], [-1.76, 3.55, 23.76], [0.02, 5.32, 23.74], [-5.3, 7.1, 23.74], [-3.53, 8.88, 23.75], [-2.83, 6.41, 23.04], [-0.68, 0.7, 23.04], [0.3, 3.26, 22.17], [-3.81, 3.84, 22.17], [-4.97, 8.55, 21.62], [-5.63, 5.65, 21.63], [-2.07, 2.09, 21.17], [-1.44, 5.0, 21.18], [-0.26, 0.28, 20.6], [-3.25, 6.82, 20.61], [-4.29, 4.31, 19.79], [0.79, 2.78, 19.79], [-3.53, 8.87, 19.02], [-5.3, 7.1, 19.02], [0.02, 5.33, 19.06], [-1.76, 3.55, 19.06], [-1.13, 1.15, 18.41], [-2.38, 5.95, 18.41]], "relaxed_positions_A": [[-3.55, 3.56, 6.84], [-1.77, 5.33, 9.16], [-3.55, 3.55, 11.51], [-1.76, 5.32, 14.07], [-3.65, 3.66, 16.74], [-3.55, 7.11, 6.84], [-5.33, 5.33, 9.16], [-3.55, 7.1, 11.51], [-5.31, 5.31, 13.94], [-3.65, 7.2, 16.4], [0.0, 0.01, 6.84], [1.78, 1.78, 9.16], [0.0, 0.0, 11.51], [1.76, 1.79, 13.94], [-7.0, 7.0, 16.4], [0.0, 3.56, 6.84], [-1.77, 1.78, 9.16], [0.0, 3.55, 11.51], [1.77, 5.34, 14.07], [0.11, 3.45, 16.74], [0.26, 3.29, 31.67], [-3.78, 3.81, 31.67], [-5.05, 8.6, 30.97], [-5.59, 5.59, 30.97], [-2.13, 2.16, 30.6], [-1.39, 4.96, 30.6], [-0.29, 0.3, 30.28], [-3.24, 6.79, 30.28], [-4.28, 4.28, 29.26], [0.74, 2.82, 29.26], [-3.54, 8.88, 28.59], [-5.32, 7.1, 28.59], [0.01, 5.33, 28.54], [-1.76, 3.56, 28.54], [-1.02, 1.03, 27.89], [-2.51, 6.07, 27.88], [-5.02, 5.03, 26.98], [1.49, 2.06, 26.98], [-3.21, 3.22, 26.45], [-0.32, 3.88, 26.45], [-3.87, 7.43, 25.99], [-6.75, 6.77, 26.0], [-2.05, 5.65, 25.44], [2.07, 5.0, 25.44], [1.08, 2.48, 24.57], [-4.61, 4.62, 24.57], [-1.77, 3.55, 23.87], [0.01, 5.32, 23.85], [-5.31, 7.1, 23.86], [-3.54, 8.88, 23.86], [-2.85, 6.41, 23.15], [-0.68, 0.69, 23.15], [0.29, 3.27, 22.29], [-3.82, 3.83, 22.29], [-4.98, 8.54, 21.75], [-5.65, 5.66, 21.76], [-2.07, 2.08, 21.3], [-1.46, 5.02, 21.3], [-0.26, 0.27, 20.71], [-3.27, 6.83, 20.71], [-4.33, 4.34, 19.92], [0.8, 2.76, 19.92], [-3.54, 8.88, 19.13], [-5.32, 7.1, 19.13], [0.01, 5.33, 19.18], [-1.77, 3.55, 19.18], [-1.15, 1.16, 18.53], [-2.38, 5.94, 18.53]], "largest_force_eV_per_A": 0.028}, "run_times": ["structure search with the learned potential PET-MAD and D3 (68 atoms): 167 s on 16 vCPUs (AMD EPYC).", "r²SCAN+rVV10 relaxation of a slab in our DFT code, 5 runs (48 to 68 atoms): 67 to 258 s each on 16 vCPUs (AMD EPYC, Intel Xeon).", "r²SCAN+rVV10 single point of a slab in our DFT code, 5 runs (48 to 68 atoms): 35 to 146 s each on 16 vCPUs (AMD EPYC).", "r²SCAN+rVV10 relaxation of a slab in our DFT code (20 atoms): 162 s on 16 vCPUs (AMD EPYC).", "r²SCAN+rVV10 single point of a slab in our DFT code, 2 runs (20 to 68 atoms): 79 to 709 s each on 16 vCPUs (Intel Xeon).", "r²SCAN+rVV10 relaxation of a slab in our DFT code (68 atoms): 1,033 s on 16 vCPUs (AMD EPYC)."]}